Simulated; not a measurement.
{"formula": "BaPd4Si4", "space_group": "I4/m", "property": "relaxed structure and formation energy", "method": {"name": "r²SCAN", "program": "dft", "known_error": "On alloys and other crystals with few anions or none in our tests, it missed measured formation enthalpies by 0.05 eV per atom and volumes by 1.5% on average. Its competing phases and elements may have used any of our builds. Put on one zero, their energies agreed within 0.13 meV per atom in nine of ten, but about one magnetic run in fifty ended in another state."}, "notes": ["The hull is built from a list of measured and predicted phases of these elements, in the same method. Most of those were relaxed by a learned potential and then loosely by DFT, which in a few left the potential's cell as it was.", "In our tests the cohesive energies of 22 transition metals missed by 0.4 eV per atom on average, and a compound carries its elements' errors in proportion.", "The states at the Fermi level are averaged over about 0.1 eV.", "The formation energy is relative to bcc Ba, fcc Pd (ferromagnetic in r²SCAN, unlike the real metal; the moments lower that metal by about 10 meV per Pd atom) and diamond Si."], "values": {"formation_energy_eV_per_atom": -0.656, "energy_above_hull_meV_per_atom": 0, "cohesive_energy_eV_per_atom": 4.78, "band_gap_eV": 0.0, "states_at_fermi_level_per_eV_per_atom": 0.17, "unenhanced_sommerfeld_coefficient_mJ_per_K2_per_mol_of_atoms": 0.39, "density_g_per_cm3": 6.81, "volume_Å3_per_atom": 18.29, "magnetic_order": "none", "dimensions_of_bonding": 3, "is_polar": false, "nearest_neighbours_Å": {"Pd–Si": 2.42, "Ba–Pd": 3.26}, "neighbours": {"Ba": "12 Pd (4 at 3.26 and 8 at 3.76 Å) and 4 Si at 3.45 Å [8 more Si at 4.09 Å]", "Pd": "5 Si (3 at 2.42, 1 at 2.51 and 1 at 2.63 Å), 2 Pd at 2.89 Å and 3 Ba (1 at 3.26 and 2 at 3.76 Å)", "Si": "5 Pd (3 at 2.42, 1 at 2.51 and 1 at 2.63 Å), 5 Si (1 at 2.71 and 4 at 2.99 Å) and 1 Ba at 3.45 Å [2 more Ba at 4.09 Å]"}, "lowest_mixture_of_other_formulas": [{"formula": "BaPd2Si2", "space_group": "C2/c", "share_of_atoms": 0.556, "formation_energy_eV_per_atom": -0.771, "structure_is_by_analogy": true}, {"formula": "Pd2Si", "space_group": "P-62m", "share_of_atoms": 0.333, "formation_energy_eV_per_atom": -0.683, "structure_is_from": "the Materials Project"}, {"formula": "Si", "share_of_atoms": 0.111}], "energy_above_that_mixture_meV_per_atom": 0}, "structure": {"cell": {"a": 8.478, "c": 4.58}, "sites": [["Ba", "2a", 0, 0, 0], ["Pd", "8h", 0.1895, 0.3341, 0], ["Si", "8h", 0.1161, 0.6098, 0]], "relaxed_in": "r²SCAN", "before_relaxation": {"source": "a calculated one, made by putting other elements into a structure from the Materials Project or the Crystallography Open Database and relaxing it with the learned potential PET-OMat", "space_group": "I4", "cell": {"a": 8.533, "c": 4.628}, "sites": [["Ba", "2a", 0, 0, 0], ["Pd", "8c", 0.1673, 0.3135, 0.5544], ["Si", "8c", 0.1103, 0.6164, 0.5546]]}}, "notes_on_the_results": {"notes": ["DFT reaches this structure both by itself and after a learned potential has taken the relaxation's first steps. No distortion of lower symmetry was looked for, except any that an order of spins or orbitals brings, so the crystal may be unstable against one.", "The crystal's relaxation began in space group I4 with 9 atoms in the primitive cell, and ended within 0.03 Å of the higher symmetry of space group I4/m.", "Learned potentials relaxed some other structures of this formula and put them higher, and DFT didn't calculate them, so one may still be lower. The nearest is in space group P4_2/nmc, and is estimated to lie about 50 meV per atom higher.", "The relaxed crystal is itself among the listed phases, one built by analogy with a form of KPd₄Si₄.", "No lower state came from starting with parallel spins.", "Its electrons could fill whole bands, but these overlap the next by at least 0.93 eV."]}, "run_times": {"relaxation_and_ground_state": ["The learned potential PET-MAD, first guess at the structure, which DFT may not use (9 atoms): 11 s on 4 vCPUs (AMD EPYC).", "r²SCAN single point, 5 runs (9 atoms): from 8 s (180 k-points, light settings) to 17 s (180 k-points, spin-polarised, light settings) on 4 vCPUs (AMD EPYC), summing to 59 s.", "r²SCAN relaxation, 3 runs (9 atoms): from 7 s (256 k-points, 2 steps) to 14 s (648 k-points, 3 steps) on 16 vCPUs (AMD EPYC), summing to 32 s.", "r²SCAN relaxation (9 atoms, 96 k-points, 4 steps): 13 s on 4 vCPUs (AMD EPYC).", "r²SCAN single point with band energies (9 atoms, 320 k-points, bands at 194 k-points): 17 s on 16 vCPUs (AMD EPYC).", "Together these used 19 vCPU-minutes."]}}